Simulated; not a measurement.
{"formula": "CoP2O6", "space_group": "C2/c", "property": "surface energy and band edges", "of": {"face": "(0 0 1)", "terminations": ["2 O, with O at 0.19 Å and P at 0.36 Å beneath it as cut", "2 O, with O at 0.22 Å and P at 0.56 Å beneath it as cut"]}, "method": {"name": "r²SCAN+U (U = 2.3 eV on Co) on a slab, with HSE06 for the band edges that are marked so", "program": "dft", "known_error": "Magnets with a gap are untested, and on ten faces of other crystals ionisation energies were on average 0.8 eV too low in r²SCAN and 0.4 eV off in HSE06, and up to 1.7 and 1.1 too low. No slab in those tests had a U."}, "notes": ["The cut parts groups that share a corner in the crystal, and leaves the bridging O on only one of them. Such a face may bond again in a way that wasn't found, and lie much lower.", "The slab was started in the crystal's magnetic order, and no other was tried at the face.", "The band edges are the crystal's own, and leave out the face's states in the gap, which either side may hold.", "The moments are sizes, for each element's outermost atoms, however deep those lie. Each is within a sphere whose radius is about 0.4 of its atom's shortest bond, so a change in that bond at the face changes the value by that alone.", "The cut breaks 8.2 Co–O (2.02 to 2.16 Å) and 4.1 P–O (1.60 Å) bonds per nm², for the two new faces together.", "The slab's two sides differ, so its energy and stress are their means, and any pair of numbers is in the order of the terminations.", "The slab is bare and stoichiometric. A learned potential (PET-OMat) chose its cut and starting positions, from which r²SCAN+U relaxed it, with its middle held. A reconstruction may have been missed.", "The remaining notes are on the crystal's structure and ground state.", "In our tests on oxides, the gap in r²SCAN with a U missed measured ones by 0.5 eV on average, and was about as often too wide as too narrow.", "r²SCAN+U can choose the wrong magnetic order, or give one to a crystal that really has none."], "caution": "Some of these results are doubtful; see the notes after them.", "structure": {"cell": {"a": 11.808, "b": 8.31, "c": 9.961, "beta": 118.6}, "sites": [["Co", "4c", 0.25, 0.25, 0], ["Co", "4e", 0, 0.5527, 0.25], ["P", "8f", 0.009, 0.2372, 0.4764], ["P", "8f", 0.1964, 0.0077, 0.6957], ["O", "8f", 0.0348, 0.3795, 0.408], ["O", "8f", 0.0477, 0.2574, 0.917], ["O", "8f", 0.0793, 0.113, 0.1558], ["O", "8f", 0.1406, 0.1387, 0.5622], ["O", "8f", 0.201, 0.4197, 0.8239], ["O", "8f", 0.2329, 0.0791, 0.846]], "relaxed_in": "r²SCAN+U (U = 2.3 eV on Co)", "starting_structure": "a measured one from the Crystallography Open Database", "slab": {"atoms": 108, "thickness_A": 26.2, "surface_cell": {"a": 7.22, "b": 7.22, "gamma": 109.7}}}, "values": {"mean_surface_energy_J_per_m2": 0.86, "ionisation_energy_eV": [8.82, 8.7], "electron_affinity_eV": [5.14, 5.02], "ionisation_energy_hse06_eV": [9.37, 9.24], "electron_affinity_hse06_eV": [4.48, 4.34], "filled_surface_states_above_valence_top_eV": 0.19, "mean_tensile_surface_stress_averaged_over_directions_N_per_m": -0.1, "outer_atoms_move_out_from_slab_middle_A": [{"O": {"least": -0.32, "greatest": 0.82}}, {"O": {"least": -0.2, "greatest": 0.95}}], "moment_within_spheres_of_topmost_atoms_μB": [{"Co": 2.54}, {"Co": 2.52}], "their_moment_within_spheres_in_the_crystal_μB": [{"Co": 2.64}, {"Co": 2.63}]}, "ground_state": {"method": "r²SCAN+U", "program": "dft", "energy_above_hull_meV_per_atom": 0, "magnetic_order": "ferrimagnetic", "kind_of_order_is_decided_in_this_method": false}, "notes_on_the_results": {"notes": ["Those differ slightly, which adds to the error of any difference between the runs, and can by itself fail a check.", "Relaxing moves O atoms by up to 2.3 Å, so the values are of a face that has rearranged, and may no longer end as it was cut.", "In HSE06 the crystal and the slab may have their open shells in different states, so its band edges are less sure.", "In the slab's middle, the orbitals that have a U started from the crystal's own filling. Near its faces they went on from a thinner slab's, which had started from that too. The free atoms were slightly shaken. Some or all of the outer Co ions ended in another filling than the crystal's. The outer ions' other fillings weren't searched, and one may lie lower.", "The remaining notes are on the crystal's structure and ground state.", "The magnetic order is undecided, since the lowest states are too close to rank with confidence."]}, "run_times": {"this_property": ["The learned potential PET-OMat, first guess at the structure, which DFT may not use (36 atoms): 12 s on 4 vCPUs (AMD EPYC).", "The learned potential PET-OMat, screening and relaxations of candidate slabs, 5 runs: from 1.8 min (at most 96 atoms, 1 face) to 13 min (at most 200 atoms, 10 faces) on 16 vCPUs, summing to 30 min.", "r²SCAN+U single point, 15 runs (spin-polarised): from 20 s (36 atoms, 3×3×3 k-mesh) to 6.8 min (108 atoms, 9 k-points, cell with vacuum) on 16 vCPUs, summing to 31 min.", "r²SCAN+U single point (108 atoms, 48 k-points, spin-polarised, cell with vacuum): 28 min on 32 vCPUs (AMD EPYC).", "r²SCAN+U relaxation in a fixed cell, with its SCF unconverged (72 atoms, 6 k-points, spin-polarised, cell with vacuum): 17 min on 16 vCPUs (AMD EPYC).", "r²SCAN+U relaxation in a fixed cell (72 atoms, 6 k-points, spin-polarised, cell with vacuum, 9 steps): 46 min on 32 vCPUs (AMD EPYC).", "r²SCAN+U relaxation in a fixed cell, 7 runs (spin-polarised): from 60 s (36 atoms, 3×3×3 k-mesh, 7 steps) to 6.7 min (108 atoms, 4 k-points, cell with vacuum, 8 steps) on 16 vCPUs (AMD EPYC), summing to 24 min.", "r²SCAN+U single point with band energies, 4 runs (spin-polarised): from 16 s (36 atoms, 16 k-points, bands at 1 k-point) to 8.9 min (108 atoms, 9 k-points, bands at 20 k-points, cell with vacuum) on 16 vCPUs, summing to 14 min.", "HSE06 single point with band energies (36 atoms, 16 k-points, bands at 2 k-points, spin-polarised): 2.0 min on 16 vCPUs (AMD EPYC).", "HSE06 single point (72 atoms, 4 k-points, spin-polarised, cell with vacuum): 2.9 h on 16 vCPUs (AMD EPYC).", "HSE06 single point, unfinished (72 atoms, 4 k-points, spin-polarised, cell with vacuum): 20 h on 16 vCPUs (AMD EPYC).", "Together these used 437 vCPU-hours.", "These runs were for 4 cuts of its faces together."]}}